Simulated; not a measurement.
{"formula": "C13H9NO2", "space_group": "P2_1", "property": "relaxed structure and formation energy", "method": {"name": "r²SCAN+rVV10", "program": "dft", "known_error": "On molecular and organic crystals with hydrogen in our tests, none with a Hubbard U, it put 14 formation energies 0.1 eV per atom below their measured enthalpies, and made volumes 5% too small, on average. Its competing phases and elements may have used any of our builds. Put on one zero, their energies agreed within 0.13 meV per atom in nine of ten, but about one magnetic run in fifty ended in another state."}, "notes": ["The hull is built from a list of measured and predicted phases of these elements, in the same method. Most of those were relaxed by a learned potential and then loosely by DFT, which in a few left the potential's cell as it was.", "The formation energy leaves out zero-point energy, which matters with so much hydrogen.", "The cohesive energy is relative to free atoms, and not to free molecules.", "An organic compound can lie far above the hull and still keep, since its bonds change only over high barriers.", "The groups are judged by their atoms' distances, and leave out bonds to metals.", "A label such as C1 counts that element's sites, in the structure's order.", "The formation energy is relative to graphite, H₂ molecules, O₂ molecules and N₂ molecules.", "Our list of phases has no other structure of this formula, so none was compared.", "In a crystal of molecules, the gap in r²SCAN+rVV10 was typically 35 to 45% narrower than by G₀W₀ in our tests."], "structure": {"cell": {"a": 5.839, "b": 3.732, "c": 21.518, "beta": 91.01}, "sites": [["C", "2a", 0.0071, 0, 0.0965], ["C", "2a", 0.0391, 0.0977, 0.1581], ["C", "2a", 0.063, 0.3705, 0.4009], ["C", "2a", 0.1296, 0.301, 0.2885], ["C", "2a", 0.1789, 0.0581, 0.0536], ["C", "2a", 0.1922, 0.5147, 0.4495], ["C", "2a", 0.245, 0.258, 0.1781], ["C", "2a", 0.2786, 0.3644, 0.2428], ["C", "2a", 0.3833, 0.2158, 0.0731], ["C", "2a", 0.3903, 0.5789, 0.362], ["C", "2a", 0.3976, 0.6464, 0.4254], ["C", "2a", 0.417, 0.3155, 0.1347], ["C", "2a", 0.4574, 0.1628, 0.6869], ["H", "2a", 0.0307, 0.6618, 0.7179], ["H", "2a", 0.0968, 0.5478, 0.8093], ["H", "2a", 0.1023, 0.7417, 0.601], ["H", "2a", 0.1531, 0.3758, 0.918], ["H", "2a", 0.1401, 0.5219, 0.4973], ["H", "2a", 0.152, 0.9787, 0.0056], ["H", "2a", 0.4241, 0.9414, 0.8506], ["H", "2a", 0.4653, 0.2795, 0.5497], ["H", "2a", 0.518, 0.2622, 0.0399], ["O", "2a", 0.2805, 0.3327, 0.6817], ["O", "2a", 0.4819, 0.5411, 0.2545], ["N", "2a", 0.1844, 0.4089, 0.3481]], "relaxed_in": "r²SCAN+rVV10", "before_relaxation": {"source": "a measured one from the Crystallography Open Database", "space_group": "P2_1", "cell": {"a": 5.87, "b": 3.834, "c": 21.733, "beta": 91.06}, "sites": [["C", "2a", 0.0115, 0, 0.0979], ["C", "2a", 0.0429, 0.0957, 0.1588], ["C", "2a", 0.0686, 0.3723, 0.4007], ["C", "2a", 0.133, 0.2976, 0.2884], ["C", "2a", 0.1813, 0.0595, 0.0554], ["C", "2a", 0.1959, 0.5194, 0.4478], ["C", "2a", 0.2448, 0.2571, 0.1786], ["C", "2a", 0.2775, 0.3619, 0.2432], ["C", "2a", 0.3819, 0.2164, 0.0747], ["C", "2a", 0.3895, 0.5824, 0.3611], ["C", "2a", 0.3965, 0.654, 0.4233], ["C", "2a", 0.415, 0.3153, 0.1357], ["C", "2a", 0.4594, 0.1644, 0.6882], ["H", "2a", 0.0057, 0.6772, 0.7198], ["H", "2a", 0.0738, 0.5512, 0.8125], ["H", "2a", 0.0763, 0.7647, 0.5956], ["H", "2a", 0.1273, 0.3929, 0.9151], ["H", "2a", 0.1546, 0.528, 0.4899], ["H", "2a", 0.1596, 0.9929, 0.0136], ["H", "2a", 0.446, 0.9231, 0.8517], ["H", "2a", 0.4852, 0.272, 0.5547], ["H", "2a", 0.4987, 0.2572, 0.0459], ["O", "2a", 0.2853, 0.3306, 0.6834], ["O", "2a", 0.4797, 0.5426, 0.254], ["N", "2a", 0.1877, 0.4088, 0.3478]]}}, "values": {"formation_energy_eV_per_atom": -0.106, "energy_above_hull_meV_per_atom": 237, "cohesive_energy_eV_per_atom": 5.38, "band_gap_eV": 2.94, "gap_is_direct": true, "least_direct_gap_eV": 2.94, "density_g_per_cm3": 1.5, "volume_Å3_per_atom": 9.38, "magnetic_order": "none", "covalent_groups_of_non_metals_per_formula_unit": {"C13H9NO2": 1}, "dimensions_of_bonding": 0, "is_polar": true, "nearest_neighbours_Å": {"C–H": 1.08, "C–O": 1.22, "C–C": 1.35, "C–N": 1.36}, "neighbours": {"C1, C2, C5, C6, C9, C11 and C12": "1 H at 1.08 Å and 2 C at 1.38 to 1.40 Å (C–C–C 107 to 121°)", "C3 and C4": "1 H at 1.08 Å, 1 N at 1.36 to 1.38 Å and 1 C at 1.35 to 1.39 Å (N–C–C 108 to 119°)", "C7": "3 C (2 at 1.40 and 1 at 1.46 Å)", "C8": "2 C at 1.35 and 1.46 Å and 1 O at 1.38 Å", "C10": "1 N at 1.39 Å and 2 C at 1.39 and 1.42 Å", "C13": "2 O at 1.22 and 1.38 Å and 1 C at 1.42 Å", "H1, H2, H3, H4, H5, H6, H7, H8 and H9": "1 C at 1.08 Å", "O1": "1 C at 1.22 Å", "O2": "2 C at 1.38 Å (122° apart)", "N": "3 C (1 at 1.36, 1 at 1.38 and 1 at 1.39 Å)"}, "lowest_mixture_of_other_formulas": [{"formula": "C", "share_of_atoms": 0.5}, {"formula": "NH3·H2O", "space_group": "Pbca", "share_of_atoms": 0.28, "formation_energy_eV_per_atom": -0.675}, {"formula": "H2O", "space_group": "R-3", "share_of_atoms": 0.12, "formation_energy_eV_per_atom": -1.067, "structure_is_from": "the Materials Project"}, {"formula": "CH4", "space_group": "I-43m", "share_of_atoms": 0.1, "formation_energy_eV_per_atom": -0.258, "structure_is_from": "the Materials Project"}], "energy_above_that_mixture_meV_per_atom": 237}, "measured": ["Measured at 113 K: a = 5.870 Å, b = 3.834 Å, c = 21.733 Å and β = 91.06° (Khan et al., Acta Crystallographica E, 2010; COD 2226275). The relaxed volume is 4.1% smaller. In the measured cell, the relaxed fractional coordinates put every atom but H within 0.06 Å of its measured place, and every H within 0.21 Å. A measured place of H is often rough, above all where it was found with X-rays, which hardly see H and put it too near the atom that it is bonded to."], "notes_on_the_results": {"notes": ["DFT reaches this structure both by itself and after a learned potential has taken the relaxation's first steps. No distortion of lower symmetry was looked for, except any that an order of spins or orbitals brings, so the crystal may be unstable against one.", "The strongest bonds, judged by their lengths, form separate C₁₃H₉O₂N groups, and the shortest contact between those is H–O at 2.07 Å. Between atoms other than H it is C–O at 3.04 Å.", "No moments survive from a start with parallel spins.", "The band gap is direct, at the zone-boundary point k = (0.5, 0, −0.5). Here k is in the reciprocal axes of the conventional cell."]}, "run_times": {"relaxation_and_ground_state": ["The learned potential PET-MAD, first guess at the structure, which DFT may not use (50 atoms): 36 s on 4 vCPUs (Intel Xeon).", "r²SCAN+rVV10 single point, 2 runs (50 atoms, 20 k-points, spin-polarised): 14 to 22 s each on 16 vCPUs (Intel Xeon).", "r²SCAN+rVV10 relaxation, 5 runs (50 atoms): from 13 s (20 k-points, 2 steps) to 38 s (20 k-points, 13 steps) on 16 vCPUs (Intel Xeon), summing to 1.9 min.", "r²SCAN+rVV10 single point with band energies, 3 runs (50 atoms, 20 k-points): from 10 s (bands at 29 k-points) to 29 s (bands at 59 k-points) on 16 vCPUs, summing to 51 s.", "Together these used 55 vCPU-minutes."]}}